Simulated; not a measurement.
{"formula": "Rh5Ir3", "space_group": "Pmm2", "property": "plasma frequency and Fermi velocity", "method": {"name": "r²SCAN", "program": "The DFT code and BoltzTraP2 26.3.1", "known_error": "In our tests on 28 metals, its plasma frequencies missed the measured ones by 13% in the median and were mostly too high, most of all in the magnets Fe and FeSn, at 1.7 and 2.6 times the measured."}, "notes": ["BoltzTraP2 interpolated the bands from 5517 irreducible k-points. The sums over the Fermi surface are at 300 K, without spin–orbit coupling. The plasma frequency is Drude's, unscreened. All electrons are taken to have one mean free path λ, which isn't calculated. Correlations that make electrons heavier are left out."], "caution": "The crystal's structure or ground state is in some doubt; see the notes after the results.", "values": {"plasma_frequency_eV": 8.35, "rms_fermi_velocity_1e5_m_per_s": 5.88, "resistivity_times_mean_free_path_1e-16_ohm_m2": 4.47, "lowest_plasma_frequency_eV": 7.94, "highest_plasma_frequency_eV": 8.77, "resistivity_times_mean_free_path_along_best_axis_1e-16_ohm_m2": 4.1, "resistivity_times_mean_free_path_along_worst_axis_1e-16_ohm_m2": 4.91}, "structure": {"cell": {"a": 2.7, "b": 5.398, "c": 7.628}, "sites": [["Rh", "1a", 0, 0, -0.0006], ["Rh", "1a", 0, 0, 0.4973], ["Rh", "1b", 0, 0.5, 0], ["Rh", "2h", 0.5, 0.2508, 0.7478], ["Ir", "1b", 0, 0.5, 0.4976], ["Ir", "2h", 0.5, 0.2501, 0.249]], "relaxed_in": "r²SCAN", "starting_structure": "a calculated one from the Alexandria database"}, "ground_state": {"method": "r²SCAN", "program": "dft", "energy_above_hull_meV_per_atom": 9, "magnetic_order": "none"}, "notes_on_the_results": {"notes": ["The plasma frequency is 8.77 eV along a, 8.33 along b and 7.94 along c, with a root mean square of 8.35. On their own k-mesh, these sums have 1.07 states per eV and atom at the Fermi level.", "The resistivity times λ is 4.10 × 10⁻¹⁶ Ω m² along a, 4.49 along b and 4.91 along c, with a harmonic mean of 4.47.", "The remaining notes are on the crystal's structure and ground state.", "Another structure of this formula, one from our own calculations in space group C2/m, lies 7 meV per atom below the crystal."]}, "run_times": {"this_property": ["r²SCAN single point with band energies (8 atoms, 400 k-points, bands at 132 k-points): 16 s on 4 vCPUs (AMD EPYC).", "r²SCAN single point with band energies, 14 runs (8 atoms, 400 k-points): from 11 s (bands at 315 k-points) to 63 s (bands at 920 k-points) on 16 vCPUs, summing to 5.5 min.", "BoltzTraP2, band interpolation and Boltzmann transport, 4 runs (8 atoms): from 10 s (14 bands, 132 irreducible k-points) to 35 s (15 bands, 2,052 irreducible k-points) on 4 vCPUs (Intel Xeon), summing to 79 s.", "BoltzTraP2, band interpolation and Boltzmann transport (8 atoms, 15 bands, 5,517 irreducible k-points): 1.9 min on 32 vCPUs (Intel Xeon).", "Together these used 2.6 vCPU-hours."]}}